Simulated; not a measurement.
{"formula": "NiPtSb4", "space_group": "P2/m", "property": "surface energy and work function", "of": {"face": "(1 0 0)", "termination": "half a plane of Pt, with Sb at 1.19 Å beneath it as cut"}, "method": {"name": "r²SCAN on a slab", "program": "dft", "known_error": "In our r²SCAN tests, work functions were 0.2 eV too low on average and up to 0.7 (37 faces of 16 crystals), and five elements' mean surface energies within 21% of measurement; compounds' are untested."}, "notes": ["The surface stress is rough: in our test on one face of a metal, it went from 0.8 to 1.9 N/m with the mesh and the thickness.", "The cut leaves half of one plane on each side, and a face that ends in a whole plane can have very different values.", "The cut breaks 11.7 Pt–Sb (2.68 Å) and 3.9 Sb–Sb (2.88 Å) bonds per nm², for the two new faces together.", "The slab is bare and stoichiometric. A learned potential (PET-OMat) chose its cut and starting positions, from which r²SCAN relaxed it. A reconstruction may have been missed, and no other thickness was tried.", "The values leave out spin–orbit coupling."], "caution": "The crystal's structure or ground state is in some doubt; see the notes after the results.", "structure": {"cell": {"a": 5.286, "b": 3.986, "c": 6.414, "beta": 90.61}, "sites": [["Ni", "1a", 0, 0, 0], ["Pt", "1h", 0.5, 0.5, 0.5], ["Sb", "2m", 0.2061, 0, 0.3572], ["Sb", "2n", 0.2744, 0.5, 0.8722]], "relaxed_in": "r²SCAN", "starting_structure": "a guess, made by putting other elements into another crystal's structure, and relaxing or resizing it with learned potentials", "slab": {"atoms": 36, "thickness_A": 15.9, "surface_cell": {"a": 7.55, "b": 7.55, "gamma": 63.7}}}, "values": {"surface_energy_J_per_m2": 0.85, "work_function_eV": 4.71, "tensile_surface_stress_averaged_over_directions_N_per_m": 1.0, "outer_atoms_move_out_from_slab_middle_A": {"Pt": -0.69}}, "ground_state": {"method": "r²SCAN", "program": "dft", "energy_above_hull_meV_per_atom": 11, "magnetic_order": "none"}, "notes_on_the_results": {"notes": ["Relaxing forms new Pt–Sb bonds of 2.73 Å in place of severed ones.", "Another cut of this face gives 0.87 J/m².", "The remaining notes are on the crystal's structure and ground state.", "Learned potentials relaxed some other structures of this formula and put them higher, and DFT didn't calculate them, so one may still be lower."]}, "run_times": {"this_property": ["The learned potential PET-OMat, first guess at the structure, which DFT may not use (6 atoms): 10 s on 4 vCPUs (AMD EPYC).", "The learned potential PET-OMat, screening and relaxations of candidate slabs, 3 runs (at most 112 atoms): from 40 s (1 face) to 3.5 min (14 faces) on 16 vCPUs (AMD EPYC), summing to 5.2 min.", "r²SCAN relaxation in a fixed cell, 4 runs (cell with vacuum): from 46 s (12 atoms, 70 k-points, 5 steps) to 2.1 min (30 atoms, 36 k-points, 6 steps) on 16 vCPUs (Intel Xeon), summing to 5.6 min.", "r²SCAN single point, 7 runs: from 11 s (6 atoms, 1,694 k-points) to 2.6 min (30 atoms, 81 k-points, cell with vacuum) on 16 vCPUs, summing to 8.0 min.", "Together these used 5.0 vCPU-hours.", "These runs were for 4 cuts of its faces together."]}}